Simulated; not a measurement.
{"formula": "Ba2AgAuP2", "space_group": "P-6m2", "property": "plasma frequency and Fermi velocity", "method": {"name": "r²SCAN+rVV10", "program": "The DFT code and BoltzTraP2 26.3.1", "known_error": "In our tests on 28 metals, its plasma frequencies missed the measured ones by 13% in the median and were mostly too high, most of all in the magnets Fe and FeSn, at 1.7 and 2.6 times the measured."}, "caution": "Some of these results are doubtful; see the notes after them.", "structure": {"cell": {"a": 4.445, "c": 8.951}, "sites": [["Ba", "2g", 0, 0, 0.2501], ["Ag", "1c", "1/3", "2/3", 0], ["Au", "1f", "2/3", "1/3", 0.5], ["P", "1d", "1/3", "2/3", 0.5], ["P", "1e", "2/3", "1/3", 0]], "relaxed_in": "r²SCAN+rVV10", "starting_structure": "a calculated one from the Open Quantum Materials Database"}, "values": {"plasma_frequency_eV": null, "rms_fermi_velocity_1e5_m_per_s": null, "resistivity_times_mean_free_path_1e-16_ohm_m2": null}, "ground_state": {"method": "r²SCAN+rVV10", "program": "dft", "energy_above_hull_meV_per_atom": 1, "magnetic_order": "none"}, "notes_on_the_results": {"notes": ["BoltzTraP2 interpolated the bands from 13552 irreducible k-points. The sums over the Fermi surface are at 300 K, without spin–orbit coupling. The plasma frequency is Drude's, unscreened. All electrons are taken to have one mean free path λ, which isn't calculated. Correlations that make electrons heavier are left out. The figures below failed a check, so they are only a guide, and aren't given as values.", "The plasma frequency is 0.65 eV in the ab plane and 0.17 along c, with a root mean square of 0.54. The root-mean-square velocity is 4.50 × 10⁵ m/s. On their own k-mesh, these sums have 0.014 states per eV and atom at the Fermi level.", "The resistivity times λ is 672 × 10⁻¹⁶ Ω m² in the ab plane and 3900 along c, with a harmonic mean of 928. A product of over 999 isn't given as a value, since it is only rough, and the k-mesh's noise can make it far too low.", "With under 0.02 states per eV and atom at the Fermi level the sums are unsure, since the k-meshes may miss or misjudge such small pockets of carriers.", "These figures aren't quite converged: between the two densest k-meshes that were used, the lowest, the middle and the highest plasma frequency differ by 0.00, 0.02 and 0.02 eV, and their root mean square by 3%.", "A plasma frequency under 0.2 eV may be mostly the k-mesh's noise."]}, "run_times": {"this_property": ["r²SCAN+rVV10 single point with band energies, 2 runs (6 atoms, 405 k-points): 17 s (bands at 64 k-points) and 18 s (bands at 135 k-points) on 4 vCPUs (AMD EPYC).", "r²SCAN+rVV10 single point with band energies, 19 runs (6 atoms, 405 k-points): from 10 s (bands at 288 k-points) to 35 s (bands at 1,936 k-points) on 16 vCPUs (AMD EPYC), summing to 7.2 min.", "BoltzTraP2, band interpolation and Boltzmann transport, 5 runs (6 atoms, 6 bands): from 3 s (135 irreducible k-points) to 30 s (1,771 irreducible k-points) on 4 vCPUs (AMD EPYC), summing to 47 s.", "BoltzTraP2, band interpolation and Boltzmann transport, 2 runs (6 atoms, 6 bands): 2.3 min (4,800 irreducible k-points) and 23 min (13,552 irreducible k-points) on 32 vCPUs (Intel Xeon).", "Together these used 16 vCPU-hours."]}}